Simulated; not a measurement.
{"formula": "TiNb4Tc5", "space_group": "P4/mmm", "property": "Bader charges", "method": {"name": "r²SCAN, with Bader's analysis of the density", "program": "our DFT code", "known_error": "In our tests on over 100 crystals, our DFT code's and VASP's mean charges of an element differed by 0.01 e in the median, and by about 0.3 e at most, in perchlorates, where our DFT code's match a calculation with all the electrons."}, "notes": ["Sites are numbered by element in the order of the structure's list, and are given only where an element's atoms differ by 0.05 e or more.", "A Bader charge is not an oxidation state: in a salt it's usually smaller, and in an alloy it also counts how the atoms share the space.", "Our own script averages the atoms' charges, and gives any maximum of the density on a bond between two like atoms of a non-metal or metalloid to those atoms.", "Electrons between the atoms, as in an electride, count as an atom's unless the density has a maximum there."], "values": {"mean_charges_e": {"Ti": 1.34, "Nb": 1.0, "Tc": -1.07}, "charges_of_unlike_sites_e": {"Tc1": -1.0, "Tc2": -1.18, "Tc3": -0.99}, "mean_basin_volumes_Å3": {"Ti": 9.7, "Nb": 13.5, "Tc": 18.8}}, "structure": {"cell": {"a": 3.161, "c": 15.785}, "sites": [["Ti", "1a", 0, 0, 0], ["Nb", "2g", 0, 0, 0.196], ["Nb", "2g", 0, 0, 0.3987], ["Tc", "1d", 0.5, 0.5, 0.5], ["Tc", "2h", 0.5, 0.5, 0.0987], ["Tc", "2h", 0.5, 0.5, 0.2991]], "relaxed_in": "r²SCAN", "starting_structure": "a calculated one from the Open Quantum Materials Database"}, "ground_state": {"method": "r²SCAN", "program": "our DFT code", "energy_above_hull_meV_per_atom": 8, "magnetic_order": "none"}, "run_times": {"this_property": ["Our DFT code, r²SCAN single point with Bader charges (10 atoms, 576 k-points): 62 s on 4 vCPUs (Intel Xeon)."]}}